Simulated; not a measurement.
{"formula": "CaSc3Ga4", "space_group": "P4/mmm", "property": "electric field gradients and quadrupole couplings", "method": {"name": "r²SCAN", "program": "dft", "known_error": "In our tests on 74 crystals, 83 quadrupole couplings of various elements lay typically 10% from the measured ones, and within 25% four times in five, though small ones can be far off."}, "notes": ["The gradients are for atoms at rest. Vzz is the tensor's principal value of largest size. A coupling is the size of eQVzz/h, for the isotope's tabulated quadrupole moment Q (Stone, IAEA, INDC(NDS)-0833, 2021). A site's number counts its element's sites in the structure's order."], "caution": "Some of these results are doubtful; see the notes after them.", "values": {"sites": {"Ca": {"Vzz_1e21_V_per_m2": -0.09, "asymmetry": 0.0, "isotope": "43Ca", "quadrupole_coupling_size_MHz": 0.092, "highest_NQR_line_MHz": 0.02}, "Sc1": {"Vzz_1e21_V_per_m2": 1.44, "asymmetry": 0.0, "isotope": "45Sc", "quadrupole_coupling_size_MHz": 7.65, "highest_NQR_line_MHz": 1.64}, "Sc2": {"Vzz_1e21_V_per_m2": -1.33, "asymmetry": 0.0, "isotope": "45Sc", "quadrupole_coupling_size_MHz": 7.08, "highest_NQR_line_MHz": 1.52}, "Sc3": {"Vzz_1e21_V_per_m2": 0.47, "asymmetry": 0.0, "isotope": "45Sc", "quadrupole_coupling_size_MHz": 2.52, "highest_NQR_line_MHz": 0.541}, "Ga": {"Vzz_1e21_V_per_m2": -0.42, "asymmetry": 0.42, "Vzz_axis": "at right angles to c", "isotope": "69Ga", "quadrupole_coupling_size_MHz": 1.74, "highest_NQR_line_MHz": 0.893}}}, "structure": {"cell": {"a": 4.824, "c": 6.801}, "sites": [["Ca", "1a", 0, 0, 0], ["Sc", "1b", 0, 0, 0.5], ["Sc", "1c", 0.5, 0.5, 0], ["Sc", "1d", 0.5, 0.5, 0.5], ["Ga", "4i", 0, 0.5, 0.263]], "relaxed_in": "r²SCAN", "starting_structure": "a calculated one from the Alexandria database"}, "ground_state": {"method": "r²SCAN", "program": "dft", "energy_above_hull_meV_per_atom": 84, "magnetic_order": "none"}, "notes_on_the_results": {"notes": ["At Ga, a coarser mesh of k-points changes the gradient by 14%.", "By Löwdin's projections, Ga's p orbital along the axis of Vzz holds 0.83 electrons, and the two across it 0.81 each on average. These counts move charge from anions to cations, so they compare only between sites with like neighbours, and to about 0.03 electron. In our tests an imbalance of under 0.2 electron followed the gradient poorly.", "At Ca, Sc1, Sc2 and Sc3, a coarser mesh of k-points may change the gradient by up to a quarter, or by 0.04 × 10²¹ V/m² where it is small."]}, "run_times": {"this_property": ["r²SCAN single point with electric field gradients (8 atoms, 2,592 k-points): 15 s on 16 vCPUs (AMD EPYC).", "r²SCAN single point with electric field gradients (8 atoms, 1,210 k-points): 26 s on 4 vCPUs (AMD EPYC).", "r²SCAN single point (8 atoms, 500 k-points): 20 s on 4 vCPUs (AMD EPYC).", "Together these used 7.1 vCPU-minutes."]}}